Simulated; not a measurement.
{"formula": "CaIn2O4", "space_group": "Fd-3m", "property": "point defect", "of": {"defect": "La on Ca's site"}, "method": {"name": "r²SCAN supercell at one k-point, searched from several starting structures in PBEsol, relaxed in VASP, given its energies by single points in our DFT code, corrected for its size, and set against HSE06's band edges", "program": "VASP 6.6.1 for the supercells' structures, with our DFT code for their energies, our DFT code for the band edges and the permittivity, and pydefect 0.10.1 for the correction", "known_error": "Twenty donors' levels were 0.15 eV from measured ones on average, but the seven deeper than 0.1 eV were 0.4 off and the worst 1.4; formation energies were 0.5 eV off for Schottky and Frenkel pairs, nearly all in halides, and a like calculation of neutral oxygen vacancies was 0.8 eV off. All those tests but the oxygen vacancies' had VASP's energies for the supercells, and not our DFT code's. The cells weren't relaxed again in our DFT code, which would usually change the energies only slightly."}, "notes": ["Charges from +1 to −1 were calculated, in a supercell of 84 atoms whose images lie 11.4 Å apart. There, at one mean-value k-point, away from Γ, VASP relaxed nine defect structures with PBEsol, and then, with r²SCAN, the best at each charge that the defect held. A relaxation stops, often at its first step in the second functional, once it is predicted to gain under 4 meV more in the first or 8 meV in the second, and that gain is counted. One that runs out of steps may have up to 50 meV left. The size correction (after Kumagai and Oba) uses a static permittivity of 9.3.", "The remaining notes are on the crystal's structure and ground state.", "The gap in r²SCAN is typically 20 to 30% too narrow, by our tests."], "caution": "Some of these results are doubtful; see the notes after them.", "values": {"host_band_gap_eV": 3.56, "stable_charges": [1, 0], "further_charges_may_be_stable": true, "transition_levels": [{"charges": "+1/0", "above_valence_band_eV": 3.51, "below_conduction_band_eV": 0.05, "kind": "shallow donor"}], "formation_energy_with_fermi_level_at_valence_band_top_eV": {"+1": -2.58, "0": 0.94}, "formation_energy_with_fermi_level_in_mid_gap_eV": -0.8, "growth_for_these_energies": {"favours_the_defect": "most", "chemical_potentials_from_elements_at_0_K_eV": {"La": -4.76, "Ca": -3.42}, "in_equilibrium_with": ["solid InO from Alexandria", "solid LaInO₃ from the Materials Project"]}}, "structure": {"origin_choice": 2, "cell": {"a": 9.28}, "sites": [["Ca", "8a", 0.125, 0.125, 0.125], ["In", "16d", 0.5, 0.5, 0.5], ["O", "32e", 0.264, 0.264, 0.264]], "relaxed_in": "r²SCAN", "starting_structure": "a calculated one from the Materials Project"}, "ground_state": {"method": "r²SCAN", "program": "our DFT code", "energy_above_hull_meV_per_atom": 16, "magnetic_order": "none"}, "notes_on_the_results": {"notes": ["Aligned by the mean electrostatic potential, HSE06's valence-band top lies 0.69 eV below r²SCAN's, and its conduction-band bottom 0.23 eV above r²SCAN's, whose gap is 2.64 eV with the supercell's settings. Unless it is said below, a deep level stays put while those edges move, so its depth changes by that edge's shift.", "The formation energies and levels are from single points in our DFT code with r²SCAN, at the same k-point, on the structures that VASP relaxed: the perfect cell's and the defect's at a charge of +1. The elements' energies are our DFT code's too, as the chemical potentials are. The structures, the spins, the orbitals that decide which states count and the band masses are VASP's. So are r²SCAN's own gap and band edges above.", "The level (+1/0) is shallow: no deeper state of its electron was found by a search that began in PBEsol, and a hydrogen-like model with a calculated band mass of 0.32 free-electron masses binds it by roughly 0.05 eV.", "At a charge of +1, it has 4 O at 2.27 Å, where Ca had 4 O at 2.23 Å.", "Where La has a partly filled d or f shell, its levels are less sure, since r²SCAN misplaces such a shell. At a charge of −1 the extra electrons spread widely from each of the search's usual starting structures that settled in PBEsol, whose conduction band lies too low. So three distorted starting structures were relaxed again at a k-point where that band lies 0.86 eV higher. None gave a settled structure with those electrons localised in the gap. A DX centre isn't ruled out.", "O₂ is taken as no richer than at 1000 K and 1 bar, and all else is at 0 K. With the Fermi level less than 2.58 eV above the valence-band top its energy is below zero, so it would form until it had pushed the Fermi level back.", "Only the nearest neighbours are listed, so longer bonds may be left out. HSE06 often makes so wide a gap too narrow, by a few tenths of an eV or, in the widest, by over 2 eV, so levels may lie further from one edge or both than is given, and one just inside the true gap may be missed. The edges' error also passes into the formation energies of charged states, and of those with a shallow or localised carrier.", "The remaining notes are on the crystal's structure and ground state.", "The crystal lies 16 meV per atom above another structure of this formula, one built by analogy with a form of SrIn₂O₄, in space group Pnma."]}, "run_times": {"this_property": ["Our DFT code, r²SCAN single point, 3 runs: from 6 s (14 atoms, 4×4×4 k-mesh) to 85 s (84 atoms, 1 k-point, charged cell) on 4 vCPUs (Intel Xeon), summing to 2.8 min.", "Our DFT code, HSE06 single point with band energies (14 atoms, 4×4×4 k-mesh, bands at 1 k-point): 21 s on 16 vCPUs (Intel Xeon).", "Our DFT code, r²SCAN single point with band energies (14 atoms, 5×5×5 k-mesh, bands at 4 k-points): 4 s on 4 vCPUs (Intel Xeon 6975P-C).", "Our DFT code, r²SCAN DFPT Γ-point phonons, permittivity and Born charges with their ground state (14 atoms, 4×4×4 k-mesh, further k-points of its own for the field's response): 55 s on 4 vCPUs (Intel Xeon 6975P-C).", "pydefect, finite-size charge corrections, 8 runs: 2 to 4 s each on 4 vCPUs (AMD EPYC), summing to 24 s.", "Its runs, timed or not, include those on the perfect crystal, and any on an element, but not those behind its hull of competing phases."]}}